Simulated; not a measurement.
{"formula": "K2Cd2O3", "space_group": "P2_1/c", "property": "lattice thermal conductivity", "of": {"temperature_K": 300}, "method": {"name": "the phonons' Boltzmann equation with three-phonon, four-phonon and isotope scattering, and wave-like tunnelling between branches, on forces from r²SCAN", "program": "The DFT code, phono3py 4.13 and FourPhonon 1.3, with our own scripts for the force constants", "known_error": "In our test of r²SCAN near 300 K on 7 crystals with such strongly damped phonons, it was typically a factor of 1.4 from the measured value, and mostly too low."}, "notes": ["The conductivity is a mean over directions, for the perfect lattice as it is at 0 K, whether or not that survives to this temperature.", "The force constants were fitted to the forces in 100 randomly displaced supercells, with Born charges found by perturbation theory with r²SCAN.", "The strongest bonds set the cubic forces' share, which says little of a loosely held atom.", "The carriers' medians are weighted by the heat that each mode carries, and that of the free path needn't be the product of the other two. These medians follow whichever modes still carry the heat, so more scattering can raise them.", "Branches are counted from the lowest at each wavevector.", "The phonons' mesh has 567 wavevectors, and a listed mode's share of the heat is that of all its equivalent wavevectors together. The modes nearest Γ also stand for the longer waves that the mesh misses, so their shares, and those of the lowest frequencies, depend on the mesh. The four-phonon rates are sampled at random, so the lifetime and share of a mode that is scattered mostly that way can be far off.", "Tunnelling between branches is in the conductivity, and is left out of the shares of the heat and of the medians.", "An element's sites are numbered in the order in which the structure lists them.", "Wavevectors q are in the reciprocal axes of the conventional cell.", "The remaining notes are on the crystal's structure and ground state.", "The gap of an oxide of Zn, Cd, In or tetravalent Sn in r²SCAN is often half the real one."], "caution": "Some of these results are doubtful; see the notes after them.", "structure": {"cell": {"a": 6.423, "b": 6.629, "c": 6.768, "beta": 117.88}, "sites": [["K", "4e", 0.1596, 0.1546, 0.4118], ["Cd", "4e", 0.3386, 0.6262, 0.5773], ["O", "2a", 0, 0, 0], ["O", "4e", 0.3704, 0.5986, 0.2626]], "relaxed_in": "r²SCAN", "starting_structure": "a measured one from the Crystallography Open Database"}, "values": {"conductivity_W_per_m_K": 1.0, "conductivity_by_axis_W_per_m_K": {"a": 1.1, "b": 0.91, "c": 0.89}, "principal_conductivities_W_per_m_K": [0.89, 0.91, 1.2], "isotopically_pure_conductivity_W_per_m_K": 1.0, "conductivity_in_100_nm_grains_W_per_m_K": 0.96, "conductivity_by_axis_within_one_100_nm_grain_W_per_m_K": {"a": 1.1, "b": 0.88, "c": 0.86}, "frequency_below_which_heat_is_carried_in_100_nm_grains_cm-1": {"50%": 80, "90%": 369}, "percent_of_heat_by_the_lowest_three_branches_in_100_nm_grains": 34, "lattice_thermal_diffusivity_mm2_per_s": 0.49, "isochoric_heat_capacity_MJ_per_m3_K": 2.04, "heat_carriers": {"median_free_path_nm": 1.3, "median_speed_km_per_s": 1.6, "median_lifetime_ps": 0.95, "percent_of_heat_capacity_that_carries_half_the_heat": 7.0}, "frequency_below_which_heat_is_carried_cm-1": {"50%": 73, "90%": 362}, "percent_of_heat_by_frequency_cm-1": {"0 to 50": 38, "50 to 100": 22, "100 to 150": 17, "150 to 200": 6, "200 to 250": 2, "250 to 300": 2, "300 to 350": 2, "350 to 400": 2, "400 to 450": 3, "450 to 500": 4, "over 500": 2}, "percent_of_heat_by_branch": {"1": 13, "2": 18, "3": 7, "4": 7, "5": 2, "6": 2, "7 to 42": 52}, "modes_that_carry_the_most_heat": [{"branch": 2, "at": "q = (1/9, 0, 0)", "equivalent_wavevectors": 2, "frequency_cm-1": 15, "speed_km_per_s": 2.3, "lifetime_ps": 39, "percent_of_heat": 3.4}, {"branch": 4, "at": "q = (0, 0, 1/7)", "equivalent_wavevectors": 2, "frequency_cm-1": 35, "speed_km_per_s": 4.1, "lifetime_ps": 7.3, "percent_of_heat": 2.2}, {"branch": 1, "at": "q = (1/9, 1/9, 0)", "equivalent_wavevectors": 4, "frequency_cm-1": 17, "speed_km_per_s": 2.0, "lifetime_ps": 14, "percent_of_heat": 1.5}, {"branch": 1, "at": "q = (0, 1/9, 0)", "equivalent_wavevectors": 2, "frequency_cm-1": 10, "speed_km_per_s": 1.8, "lifetime_ps": 28, "percent_of_heat": 1.2}, {"branch": 4, "at": "q = (0, 1/9, 1/7)", "equivalent_wavevectors": 4, "frequency_cm-1": 41, "speed_km_per_s": 3.8, "lifetime_ps": 2.6, "percent_of_heat": 1.1}, {"branch": 2, "at": "q = (0, 1/9, 1/7)", "equivalent_wavevectors": 4, "frequency_cm-1": 19, "speed_km_per_s": 1.9, "lifetime_ps": 9.9, "percent_of_heat": 1.0}, {"branch": 1, "at": "q = (1/9, 0, −1/7)", "equivalent_wavevectors": 2, "frequency_cm-1": 14, "speed_km_per_s": 1.8, "lifetime_ps": 16, "percent_of_heat": 1.0}, {"branch": 2, "at": "q = (1/9, 1/9, 0)", "equivalent_wavevectors": 4, "frequency_cm-1": 19, "speed_km_per_s": 2.1, "lifetime_ps": 7.6, "percent_of_heat": 1.0}], "heat_capacity_weighted_anharmonic_linewidth_percent_of_frequency": 7.6, "that_linewidth_without_four_phonon_scattering_percent": 5.0, "cubic_forces_at_classical_thermal_displacements_percent_of_harmonic": 27, "four_phonon_percent_of_heat_carrying_phonons_scattering": 29, "tunnelling_percent_of_conductivity": 37}, "ground_state": {"method": "r²SCAN", "program": "dft", "energy_above_hull_meV_per_atom": 0, "magnetic_order": "none"}, "notes_on_the_results": {"notes": ["The direction of the lowest principal value lies 1° from c.", "The conductivity would be 40% higher without four-phonon scattering, and 1% lower in the relaxation-time approximation.", "Our own correction for the longest sound waves, which phono3py's mesh samples poorly, gives 5% of the conductivity.", "The grains' walls are taken to scatter every phonon. The conductivity in grains includes 0.37 W/(m K) of tunnelling, which was calculated again with the walls' scattering added to the modes' widths. The values by axis within one grain include tunnelling.", "Tunnelling isn't calculated again for the mean values without four-phonon scattering and with one isotope of each element, but is held at 0.37 W/(m K).", "By the fitted force constants, the lowest optical mode at Γ is 26 cm⁻¹, with 61% of its kinetic energy on K, 22% on Cd and 16% on O (16% on O2); and the lowest mode of the waves that double the cell, at q = (1/2, 0, 1/2), is 28 cm⁻¹, with 46% of its kinetic energy on Cd, 27% on O (20% on O2) and 27% on K. Under 40 cm⁻¹ the fit can be off by tens of cm⁻¹, and can hide a weak instability. A mode can be low because its atoms are heavy, so these shares needn't show which atom is held most loosely.", "At 300 K its phonons are strongly damped. Heat then also shifts their frequencies, which is left out, and can change the value by a third or more.", "A separate calculation of its harmonic spectrum, by frozen waves, found no imaginary mode at its own wavevectors."]}, "run_times": {"this_property": ["Drawing of randomly displaced supercells: 2 s on 4 vCPUs (AMD EPYC).", "r²SCAN single point, 98 runs: from 8 s (56 atoms, 6 k-points) to 27 s (42 atoms, 3×3×3 k-mesh) on 16 vCPUs, summing to 23 min.", "r²SCAN single point, 6 runs (42 atoms, 2×2×2 k-mesh): 22 to 25 s each on 4 vCPUs (AMD EPYC), summing to 2.3 min.", "r²SCAN DFPT permittivity and Born charges with their ground state (14 atoms, 96 k-points, 400-point k-mesh for the density and further k-points of its own for the field's response): 4.0 min on 16 vCPUs (AMD EPYC).", "phono3py and FourPhonon, phonon Boltzmann transport with three-phonon scattering and randomly sampled four-phonon processes, after a fit of force constants to given forces (14 atoms, 567 three-phonon q-points): 7.8 min on 16 vCPUs (AMD EPYC).", "Together these used 9.5 vCPU-hours."]}}